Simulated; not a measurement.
{"formula": "Sr2GaTaO6", "space_group": "I4/m", "property": "point defect", "of": {"defect": "Cr on Ta's site"}, "method": {"name": "HSE06 supercell at one k-point, with the atoms held where r²SCAN left them after a search in PBEsol, and corrected for its size", "program": "VASP 6.6.1, with our DFT code for the band gap and the permittivities, and pydefect 0.10.1 for the correction", "known_error": "Twelve levels of V to Ni in five semiconductors, none an oxide or halide, lay 0.2 eV too near the valence band on average and up to 0.75."}, "notes": ["Charges from +1 to −3 were calculated, in a supercell of 60 atoms whose images lie 9.6 Å apart. There, at one mean-value k-point, away from Γ, VASP relaxed 22 defect structures with PBEsol, and then, with r²SCAN, the best at each charge that the defect held. A relaxation stops, often at its first step in the second functional, once it is predicted to gain under 4 meV more in the first or 8 meV in the second, and that gain is counted. One that runs out of steps may have up to 50 meV left. The size correction (after Kumagai and Oba) uses a static permittivity of 25 to 27 by axis.", "Only the nearest neighbours are listed, so longer bonds may be left out.", "In such a compound of Ta, HSE06's gap may be too wide as well as too narrow, and the levels' depths err with it.", "The remaining notes are on the crystal's structure and ground state.", "In a wide-gap oxide of Ti, V, Nb, Ta, Mo or W, the gap in r²SCAN is typically 0 to 15% below the measured edge of absorption, by our tests.", "With spin–orbit coupling a gap in r²SCAN is usually too narrow, so it needn't be nearer the real one than the gap without."], "caution": "Some of these results are doubtful; see the notes after them.", "structure": {"cell": {"a": 5.561, "c": 7.927}, "sites": [["Sr", "4d", 0, 0.5, 0.25], ["Ga", "2a", 0, 0, 0], ["Ta", "2b", 0, 0, 0.5], ["O", "4e", 0, 0, 0.2503], ["O", "8h", 0.2222, 0.2777, 0]], "relaxed_in": "r²SCAN", "starting_structure": "a measured one from the Crystallography Open Database"}, "values": {"host_band_gap_eV": 5.66, "stable_charges": [1, 0, -1, -2], "transition_levels": [{"charges": "+1/0", "above_valence_band_eV": 0.76, "below_conduction_band_eV": 4.9}, {"charges": "0/-1", "above_valence_band_eV": 1.29, "below_conduction_band_eV": 4.38}, {"charges": "-1/-2", "above_valence_band_eV": 2.18, "below_conduction_band_eV": 3.48}]}, "ground_state": {"method": "r²SCAN", "program": "our DFT code", "energy_above_hull_meV_per_atom": 0, "magnetic_order": "none"}, "notes_on_the_results": {"notes": ["VASP then ran HSE06 on five of the defect's structures and on the perfect cell, with the atoms held. Those are the states that were stable in r²SCAN or might become so, with any other spin that lay lowest in PBEsol but that neither of the two could hold, and the hybrid hasn't tested any other charge. The valence-band top is the perfect cell's highest level, moved by r²SCAN's step from its k-point to the true top, and the gap of 5.7 eV is HSE06's by our DFT code. These values leave out spin–orbit coupling, which narrows the ground state's gap by 0.11 eV.", "As the Fermi level rises through the gap, the defect's charge goes from +1 to 0, then −1, then −2. (+1/0) lies 0.76 eV above the valence-band top and 4.90 eV below the conduction-band bottom. (0/−1) lies 1.29 eV above the valence-band top and 4.38 eV below the conduction-band bottom. (−1/−2) lies 2.18 eV above the valence-band top and 3.48 eV below the conduction-band bottom.", "Counting from the valence-band top, the study from r²SCAN's energies, in the same gap, has (+1/0) at 1.46 eV; (0/−1) at 1.87 eV; (−1/−2) at 2.62 eV.", "At a charge of +1, it has 6 O at 1.83 to 1.87 Å, where Ta had 6 O at 1.98 Å. At a charge of 0, with one unpaired electron and 85% of the atoms' spin on one Cr, it has 6 O at 1.83 to 1.93 Å, where Ta had 6 O at 1.98 Å. At a charge of −1, with two unpaired electrons and 94% of the atoms' spin on one Cr, it has 6 O at 1.92 to 1.98 Å, where Ta had 6 O at 1.98 Å. At a charge of −2, with three unpaired electrons and 96% of the atoms' spin on one Cr, it has 6 O at 2.00 Å, where Ta had 6 O at 1.98 Å.", "At a charge of −3, HSE06 leaves a force of 1.5 eV/Å, net of any in the perfect cell, on an atom of a localised state that misses being stable by 0.27 eV, so that state might gain up to some tenths of an eV by relaxing.", "At a charge of −1 at least one starting structure didn't settle, or rearranged the whole cell, and is left out. Where Cr has a partly filled d or f shell, its levels are less sure, since its structures and spins come from semilocal functionals, and a hybrid too can misplace such a shell."]}, "run_times": {"this_property": ["Our DFT code, HSE06 single point with band energies (10 atoms, 4×4×4 k-mesh, bands at 3 k-points): 24 s on 16 vCPUs (AMD EPYC).", "Our DFT code, r²SCAN single point with band energies (10 atoms, 6×6×6 k-mesh, bands at 4 k-points): 11 s on 4 vCPUs (AMD EPYC).", "Our DFT code, r²SCAN DFPT Γ-point phonons, permittivity and Born charges with their ground state (10 atoms, 4×4×4 k-mesh, further k-points of its own for the field's response): 21 s on 16 vCPUs (Intel Xeon).", "pydefect, finite-size charge corrections, 24 runs: 2 to 4 s each on 4 vCPUs, summing to 57 s.", "Its runs, timed or not, include those on the perfect crystal, and the semilocal search for the defect's structures."]}}